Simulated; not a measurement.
{"formula": "La8RuAu2", "space_group": "C2/m", "property": "optical response and colour of a metal", "method": {"name": "r²SCAN", "program": "dft", "known_error": "In our tests on 21 metals, its reflectance near 633 nm missed the measured one by 4 percentage points in the median, but by 19 to 28 in copper, TiN and AuAl₂, and in an earlier test by 38 in VN."}, "notes": ["The spectrum is that of independent particles, without local fields or spin–orbit coupling. The free electrons' damping isn't calculated, but taken as 0.1 eV. The transitions between bands are smeared by 0.1 eV, and their lifetimes, which would smooth peaks and dips, are left out.", "A reflectance is a flat surface's at normal incidence, and the colour is that of its mirror reflection in daylight. They and ε are means over polarisations. The film is free-standing and has that mean ε, and the sunlight is AM1.5G. The sphere is far smaller than the wavelength, and a value for a range is a mean over photon energy.", "r²SCAN misplaces the f levels of La, so the transitions from or to them are unreliable.", "The lowest plasmon is taken as the first energy at which ε₁ rises through zero with an ε₂ under 2, or under 5 if that zero is sharp. The strongest peak of energy loss can lie far higher. Over 8 eV ε₁ often grazes zero, so the plasmon can be many eV wide, and another zero could have counted. Its energy hasn't been tested against measurement."], "values": {"unscreened_plasma_energy_of_free_electrons_eV": 2.36, "least_unscreened_plasma_energy_over_polarisations_eV": 1.88, "polarisation_of_plasmon_and_onset": "in the direction in which the crystal conducts best", "lowest_plasmon_eV": 10.73, "interband_onset_eV": null, "reflectance_percent": {"450 nm": 57, "550 nm": 62, "633 nm": 63, "650 nm": 63}, "permittivity_at_633_nm": {"ε1": -8.2, "ε2": 21}, "interband_ε2": {"0.5 eV": 91, "0.75 eV": 61, "1 eV": 50, "1.25 eV": 38, "1.5 eV": 29, "2 eV": 20, "3 eV": 9.9, "5 eV": 6.5}, "plasmonic_quality_−ε1/ε2_at_633_nm": 0.4, "colour_CIELAB": {"L*": 83, "a*": 0, "b*": 4, "C*": 4}, "sunlight_absorbed_by_an_opaque_piece_percent": 36, "daylight_through_a_10_nm_film_percent": 25, "width_of_hyperbolic_range_eV": 0.0, "absorption_of_a_small_sphere_in_water_um2_per_um3": {"400 to 700 nm": 19, "700 to 1350 nm": 4.3}, "mean_interband_ε2_from_800_to_2500_nm": 51}, "structure": {"cell": {"a": 18.688, "b": 4.865, "c": 7.558, "beta": 91.53}, "sites": [["La", "4i", 0.0904, 0, 0.4737], ["La", "4i", 0.1444, 0, 0.9931], ["La", "4i", 0.2827, 0, 0.6719], ["La", "4i", 0.4875, 0, 0.2245], ["Ru", "2a", 0, 0, 0], ["Au", "4i", 0.3183, 0, 0.2678]], "relaxed_in": "r²SCAN", "starting_structure": "a calculated one from the Alexandria database"}, "ground_state": {"method": "r²SCAN", "program": "dft", "energy_above_hull_meV_per_atom": 53, "magnetic_order": "none"}, "notes_on_the_results": {"notes": ["The free electrons' plasma energy is 2.36 eV (2.6 at 27° from c, 2.5 along b and 1.9 at 29° from a). The plasmon is given for light polarised in the direction in which the crystal conducts best. With the transitions between bands, the lowest plasmon lies at 10.73 eV, where that polarisation's ε₁ rises through zero and ε₂, with the free electrons' part, is 0.73.", "For light polarised in the direction in which the crystal conducts best, the ε₂ of the transitions between bands is already over 1 at 0.3 eV, the lowest energy that is looked at, so no onset is given. A clear window, in which it stays under 1 just above the plasmon, is looked for only where the plasmon lies under 5 eV.", "At 633 nm, depending on the polarisation, the reflectance runs from 61 to 65%, a contrast of 4 points.", "The absorption of a small sphere of it in water has no strong, clear peak between 0.5 and 5 eV, but rises to 80 μm² per μm³ by 5 eV. The sphere's plasmon needs ε₁ near −3.5 and a small ε₂."]}, "run_times": {"this_property": ["r²SCAN single point with independent-particle optics (11 atoms, 200 k-points, 100-point k-mesh for the optics, 267 bands, k·p interpolation between the k-points): 69 s on 16 vCPUs (AMD EPYC)."]}}